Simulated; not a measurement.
{"film": "amorphous Ga–Zn oxide (Ga:Zn = 5:1)", "defect": "one H in an oxygen vacancy", "method": "Plane-wave PAW DFT in VASP 6.6.1, with the potentials In_d, Ga_d_GW, Zn, O and H, at 450 eV, in a periodic amorphous cell of about 72 metal atoms, made self-consistent at the one k-point (¼, ¼, ¼). Each run begins with a rough one in PBEsol, which in a charged cell gives a BRMIX warning, as it starts from neutral atoms. Every run is a single point at a structure that r²SCAN relaxed in our DFT code, in a cell that a learned potential had quenched. A defect's structure is a minimum from a search about one site. It needn't be the lowest there, nor its charge the stable one. The cell has one defect for about 100 O, and a uniform background cancels any charge. Its O are matched to the perfect film's by the least movement, which also names any vacant site, and a distance from the defect is from the nearest of that site and its H. r²SCAN and LAK are meta-GGAs, and HSE06 is a screened hybrid. A quadrupole coupling, as NMR sees it, is C_Q = eQV_zz/h, where V_zz is the largest principal value in size of the electric field gradient at the nucleus, with the atoms at rest and no spin. η is that tensor's asymmetry, from 0 to 1, and near 1 the sign of C_Q means little. Q is 2.85783 for ²H, −25.58 for ¹⁷O, 772 for ¹¹⁵In, 107 for ⁷¹Ga and 122 for ⁶⁷Zn, in mb (Pyykkö, Mol. Phys. 116, 1328, 2018), the last good to 8%. The cores are frozen, so their polarisation is left out. The atoms described are any H, any hydroxyl's O, the nearest metal to any H on metal and, where electrons are trapped, the nearby metal or pair of metals whose spheres gain most s electrons in r²SCAN. Beside an H, those must also match the metals that hold the electrons in our DFT code. If that leaves no O or no metal, the most changed one is added, which is that within 4 Å whose 1s level the defect moves most, up or down. In, Ga and Zn count as bonded to O within 2.65, 2.35 and 2.5 Å, and to H within 2.45, 2.2 and 2.25, and H to O within 1.3.", "film's_making": "The film is modelled by 8 cubic, periodic and stoichiometric cells of 174 atoms, with no surface and no hydrogen of their own. A learned potential cooled each from a melt, at 10 K/ps from 1,900 to 700 K, at no pressure. r²SCAN relaxed the cells to zero pressure, though a cube keeps a shear stress of about 1 GPa, and aged them: it put a vacancy (neutral, and +2) or a proton at each O, or a hydride beside each metal atom, relaxed, undid that and relaxed again, and kept any form that was over 0.04 eV lower with no O–O or metal–metal bond. A wider search can still find lower ones. A sputtered or ALD film isn't made so, and its structure may differ.", "known_errors": "Against PySCF's r²SCAN with all electrons in 11 small molecules, the gradients at In, Ga and Zn were on average 10 to 12% too small with the usual potentials, and 2 to 4% with semicore ones, which free the next s and p shells. With either they were about 4% too small at O, and 3% too large at H. In four cells of amorphous InGaZnO₄, semicore potentials raised In's by 10%, Ga's by 9% and Zn's by 4%. No value here is corrected for that. In five defects' cells with the usual potentials, a cutoff of 600 eV or four k-points moved an element's in r²SCAN by under 1% on average. No larger cell was tried, and no second code has repeated a film.", "lab_check": "Against seven measured couplings of Zn, Ga and O in crystalline oxides and hydroxides, r²SCAN's median miss was 20%, which misses our bar of 15%, LAK's 20% and HSE06's 18%. r²SCAN's were 20 to 26% too small at three Ga, 43% at the one Zn, and up to 17% too large at three O. With semicore potentials, which we tried afterwards, its median miss was 18%. We found none at In or H, or in a film.", "series": "Quadrupole couplings: single H atoms in oxygen vacancies in amorphous Ga–Zn oxide (Ga:Zn = 5:1)", "cell": {"name": "cell 2, site 115", "atoms_with_no_defect": "Ga60 Zn12 O102", "side_Å": 12.89, "film's_density_g/cm³": 5.2}, "charge": "−1", "hydrogen_is": "H on metal", "metals_about_the_vacant_site_in_the_perfect_film": "Ga3", "atoms_within_4_Å_of_the_defect_or_described_below,_by_their_numbers_in_this_cell,_xyz_in_Å": "the vacant site: 0.06 0.86 0.91; H 173: 0.00 0.00 0.00; Ga 48: 1.32 0.38 0.87; Ga 19: -1.64 -0.40 -0.18; Ga 40: 0.38 1.90 2.59; O 163: -2.10 0.17 1.54; O 106: -0.98 -1.55 -1.50; O 79: 2.38 0.34 -0.73; O 92: -2.06 1.13 -1.24; Zn 66: 0.64 -0.98 -2.48; O 161: 1.74 -1.11 1.90; O 133: -1.57 3.14 0.79; O 101: -1.28 -2.37 1.01; Ga 38: -2.56 2.04 1.92; O 72: -1.36 2.33 3.28; O 105: 0.00 0.78 -3.15; O 83: 0.49 0.88 4.20; O 75: 1.99 3.26 -0.33; Ga 13: -0.94 -3.21 -0.70; O 100: 0.99 3.71 2.60; Ga 42: -2.05 2.97 -0.96; Ga 21: -2.03 -1.39 2.63; Zn 68: 2.66 3.17 1.48; O 78: 3.38 1.40 2.08; Zn 62: 1.79 -0.44 3.84; O 152: 2.21 -1.97 -2.17; Ga 14: -1.86 0.91 -3.08; O 146: -3.57 -1.07 -0.28; Ga 29: 2.88 1.99 -1.34", "about_this_form": ["A wider search in r²SCAN has since found a lower form at this site and charge.", "Its H is bonded as at charge +1, and metals nearby trap the two further electrons. Except in Ga-rich films with no In, such forms nearly always lie over their site's form at +1 in HSE06, even with the Fermi level at the conduction edge."], "nuclei": [{"nucleus": "²H of atom 173", "is": "an H on metal", "neighbours_(and_how_many_O_each_metal_has)": "Ga at 1.63 Å (2 O), Ga at 1.70 Å (5 O); nearest O at 2.37 and 2.51 Å", "C_Q_MHz": {"r²SCAN": 0.107, "LAK": 0.111, "HSE06": 0.11}, "η": {"r²SCAN": 0.09, "LAK": 0.1, "HSE06": 0.09}}, {"nucleus": "¹⁷O of atom 146", "is": "the most changed O within 4 Å", "neighbours_(and_how_many_O_each_metal_has)": "Ga at 1.88 Å (4 O), Ga at 1.98 Å (4 O), Ga at 2.05 Å (5 O), Zn at 2.15 Å (4 O)", "from_the_defect_Å": 3.74, "in_the_perfect_film": "Ga at 1.84 Å (4 O), Ga at 2.01 Å (5 O), Zn at 2.03 Å (4 O)", "moved_from_there_Å": 0.19, "in_the_perfect_film_in_r²SCAN": {"C_Q_MHz": 2.32, "η": 0.9}, "C_Q_MHz": {"r²SCAN": 2.12, "LAK": 2.12, "HSE06": 2.17}, "η": {"r²SCAN": 0.66, "LAK": 0.63, "HSE06": 0.65}}, {"nucleus": "⁷¹Ga of atom 48", "is": "a metal with a share of the trapped electrons", "neighbours": "O at 1.85 and 1.92 Å; H at 1.63 Å; nearest metal Ga at 2.48 Å", "from_the_defect_Å": 1.35, "in_the_perfect_film": "O at 1.80, 1.84, 1.85 and 1.89 Å; nearest metal Ga at 3.01 Å", "moved_from_there_Å": 0.54, "s_electrons_gained_in_r²SCAN": 0.09, "in_the_perfect_film_in_r²SCAN": {"C_Q_MHz": -16.9, "η": 0.8}, "C_Q_MHz": {"r²SCAN": 16.8, "LAK": 17.6, "HSE06": 17.3}, "η": {"r²SCAN": 0.84, "LAK": 0.94, "HSE06": 0.91}}, {"nucleus": "⁷¹Ga of atom 40", "is": "a metal with a share of the trapped electrons", "neighbours": "O at 1.91, 1.91 and 1.92 Å; nearest metal Ga at 2.48 Å", "from_the_defect_Å": 2.0, "in_the_perfect_film": "O at 1.85, 1.85, 1.86 and 1.87 Å; nearest metal Ga at 2.80 Å", "moved_from_there_Å": 0.38, "s_electrons_gained_in_r²SCAN": 0.13, "in_the_perfect_film_in_r²SCAN": {"C_Q_MHz": 14.2, "η": 0.39}, "C_Q_MHz": {"r²SCAN": 27.9, "LAK": 28.7, "HSE06": 28.7}, "η": {"r²SCAN": 0.92, "LAK": 0.98, "HSE06": 0.94}}], "other_atoms_within_4_Å": {"columns": "the atom (and its neighbours), its distance from the defect in Å, C_Q in MHz in the perfect film in r²SCAN, the same here in r²SCAN, LAK and HSE06, and η here in r²SCAN", "rows": ["Ga 19 (5 O and 1 H, was 4 O) 1.70 -24.0 -22.4 -22.6 -23.4 0.41", "O 163 (Ga3, was Ga4) 2.36 2.76 4.70 4.45 4.87 0.51", "O 106 (Ga2Zn) 2.37 5.00 4.57 4.25 4.73 0.40", "O 79 (Ga3, was Ga3Zn) 2.51 3.56 5.18 4.95 5.30 0.35", "O 92 (Ga3) 2.66 5.59 5.73 5.35 5.92 0.28", "Zn 66 (4 O, was 5 O) 2.74 -23.9 -24.7 -25.0 -25.9 0.76", "O 161 (Ga2Zn) 2.77 -4.21 -4.88 -4.53 -5.10 0.81", "O 133 (Ga2Zn) 2.80 5.04 4.97 4.64 5.15 0.06", "O 101 (Ga4, was Ga3) 2.88 4.98 4.70 4.46 4.84 0.34", "Ga 38 (5 O) 3.04 -24.2 -22.3 -22.5 -23.1 0.63", "O 72 (Ga4) 3.13 2.72 2.36 2.27 2.43 0.22", "O 105 (Ga2Zn) 3.24 5.46 5.73 5.43 5.86 0.54", "O 83 (Ga2Zn) 3.32 5.41 4.51 4.21 4.67 0.45", "O 75 (Ga2Zn) 3.32 5.53 5.44 5.08 5.64 0.35", "Ga 13 (4 O) 3.42 34.8 41.8 41.9 43.1 0.28", "O 100 (Ga2Zn2) 3.44 -4.60 -3.53 -3.31 -3.66 0.60", "Ga 42 (4 O) 3.52 -14.8 -15.7 -15.6 -16.4 0.20", "Ga 21 (5 O) 3.53 -18.7 11.8 11.8 12.1 0.81", "Zn 68 (4 O) 3.53 -24.8 21.8 22.1 22.2 0.87", "O 78 (Ga2Zn) 3.56 2.95 3.66 3.53 3.75 0.48", "Zn 62 (4 O) 3.64 40.3 38.2 38.7 38.4 0.58", "O 152 (Ga2Zn) 3.67 4.69 5.00 4.53 5.23 0.14", "Ga 14 (4 O) 3.71 26.9 26.7 26.6 27.4 0.12", "Ga 29 (4 O) 3.75 9.5 -8.5 -8.5 -8.6 0.68"]}, "run_times": ["r²SCAN ground state, with core levels and field gradients, in VASP, 2 runs (174 atoms): 493 to 519 s each on 16 vCPUs (Intel Xeon).", "LAK ground state, with core levels and field gradients, in VASP (174 atoms): 443 s on 16 vCPUs (AMD EPYC).", "HSE06 ground state, with core levels and field gradients, in VASP (174 atoms): 4,494 s on 16 vCPUs (AMD EPYC)."]}